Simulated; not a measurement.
{"formula": "VNi6Al3", "space_group": "P2_1/m", "property": "magnetic ground state among collinear orders", "method": {"name": "r²SCAN", "program": "dft", "known_error": "On metals of V to Ni other than oxides and halides in our tests, it told rightly whether a magnet has a net moment or is an antiferromagnet in 82 of 96, made strong magnets' net moments 14% too large on average, and gave moments to 13 of 22 that have no magnetic order. Its competing phases and elements may have used any of our builds. Put on one zero, their energies agreed within 0.13 meV per atom in nine of ten, but about one magnetic run in fifty ended in another state."}, "notes": ["The moments are spins alone, and a site's is that within a sphere whose radius is about 0.4 of its atom's shortest bond.", "A label such as Ni1 counts that element's sites, in the structure's order.", "Plain r²SCAN's moments in the antiferromagnetic metals that we tested were about right where the measured ones are large, but 1 to 2 μB too high where those are about 2 μB or less. Plain r²SCAN also gives moments, small or large, to many metals that have no magnetic order."], "caution": "Some of these results are doubtful; see the notes after them.", "structure": {"cell": {"a": 7.538, "b": 3.746, "c": 8.166, "beta": 96.06}, "sites": [["V", "2e", 0.0545, 0.25, 0.3938], ["Ni", "2e", 0.1543, 0.25, 0.7085], ["Ni", "2e", 0.3608, 0.25, 0.3089], ["Ni", "2e", 0.5456, 0.25, 0.8976], ["Ni", "2e", 0.7452, 0.25, 0.4905], ["Ni", "2e", 0.8491, 0.25, 0.7885], ["Ni", "2e", 0.9442, 0.25, 0.096], ["Al", "2e", 0.2443, 0.25, 0.0209], ["Al", "2e", 0.4497, 0.25, 0.603], ["Al", "2e", 0.6527, 0.25, 0.1925]], "relaxed_in": "r²SCAN", "starting_structure": "a calculated one from the Alexandria database"}, "values": {"magnetic_order": "antiferromagnetic", "kind_of_order_is_decided_in_this_method": false, "net_moment_μB_per_formula_unit": 0.0, "site_moments_μB": {"V": [0.93, -0.93], "Ni1": [0.14, -0.14], "Ni2": [0.07, -0.07], "Ni3": [0.08, -0.08], "Ni4": [0.21, -0.21], "Ni5": [0.06, -0.06]}, "list_of_orders": [{"order": "the ground state's order (spins opposed in none of the V–V pairs at 2.74 Å, all at 6.66 Å and all at 7.02 Å)", "energy_meV_per_magnetic_atom": -0.5}, {"order": "parallel spins", "energy_meV_per_magnetic_atom": 0}, {"order": "spins opposed in none of the V–V pairs at 2.74 Å, none at 6.66 Å and all at 7.02 Å", "energy_meV_per_magnetic_atom": 2.8}, {"order": "spins opposed in none of the V–V pairs at 2.74 Å, all at 6.66 Å and none at 7.02 Å", "energy_meV_per_magnetic_atom": 4.0}, {"order": "spins opposed in all of the V–V pairs at 2.74 Å, none at 6.66 Å and all at 7.02 Å (0.7 μB on V)", "energy_meV_per_magnetic_atom": 99}]}, "ground_state": {"method": "r²SCAN", "program": "dft", "energy_above_hull_meV_per_atom": 52}, "notes_on_the_results": {"notes": ["By their coarse meshes of k-points, the list's energies can be several meV off.", "The magnetic order is undecided, since the lowest states are too close to rank with confidence. One of them has a net moment of 1.7 μB per formula unit, and the values are for another. Spins are parallel out to 5.96 Å, and opposed in all of the V–V pairs at 6.67 Å and in all at 7.01 Å. The spins form alternating (101) layers, 5.2 Å apart.", "This is the lowest state found from 11 collinear starts. The list's distances and energies, per V, are from rougher runs with fewer k-points, on the structure relaxed from parallel spins. With the two compared states relaxed and with the full k-points, this state lies 0.8 meV per V below parallel spins. The list leaves out further states, from +29 up."]}}